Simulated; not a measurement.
{"formula": "SrLa5In3", "space_group": "P-62m", "property": "magnetic ground state among collinear orders", "method": {"name": "r²SCAN", "program": "dft", "known_error": "On metals with no moment on V to Ni or in an f shell in our tests, it told rightly whether a magnet has a net moment or is an antiferromagnet in 4 of 7, gave moments to 7 of 18 that have no magnetic order, and made weak magnets' moments several times too large. Its competing phases and elements may have used any of our builds. Put on one zero, their energies agreed within 0.13 meV per atom in nine of ten, but about one magnetic run in fifty ended in another state."}, "notes": ["The moments are spins alone, and a site's is that within a sphere whose radius is about 0.4 of its atom's shortest bond.", "A label such as La3 counts that element's sites, in the structure's order.", "The polarisation is averaged over about 0.1 eV."], "caution": "Some of these results are doubtful; see the notes after them.", "structure": {"cell": {"a": 9.884, "c": 7.169}, "sites": [["Sr", "2e", 0, 0, 0.247], ["La", "3f", 0.3434, 0, 0], ["La", "3g", 0.6694, 0, 0.5], ["La", "4h", "1/3", "2/3", 0.2731], ["In", "3f", 0.6722, 0, 0], ["In", "3g", 0.3359, 0, 0.5]], "relaxed_in": "r²SCAN", "starting_structure": "a calculated one from the Alexandria database"}, "values": {"magnetic_order": "ferromagnetic", "kind_of_order_is_decided_in_this_method": true, "net_moment_μB_per_formula_unit": 1.96, "magnetisation_T": 0.075, "site_moments_μB": {"La3": 0.33, "La2": 0.15, "La1": 0.1, "In2": -0.07}, "spin_polarisation_at_fermi_level_percent": 51, "list_of_orders_from_another_structure_or_filling": [{"order": "parallel spins (0.4 μB on only 2/5 of the La)", "energy_meV_per_magnetic_atom": 0}, {"order": "spins opposed in half of the La–La pairs at 3.61 Å and none at 5.67 Å (0.3 μB on only 2/5 of the La)", "energy_meV_per_magnetic_atom": 9.8}, {"order": "spins opposed in half of the La–La pairs at 3.61 Å and all at 5.67 Å (0.2 μB on only 2/5 of the La)", "energy_meV_per_magnetic_atom": 13.6}, {"order": "spins opposed in half of the La–La pairs at 3.61 Å and 1/3 at 5.67 Å (0.3 μB on only 2/5 of the La)", "energy_meV_per_magnetic_atom": 13.9}]}, "ground_state": {"method": "r²SCAN", "program": "dft", "energy_above_hull_meV_per_atom": 1}, "notes_on_the_results": {"notes": ["By their coarse meshes of k-points, the list's energies can be several meV off.", "The runs in the list of orders had another structure, spin state or filling of the orbitals than the ground state, so their energies don't measure the coupling of its spins.", "The crystal's relaxation began in space group P6_3/mcm with 18 atoms in the primitive cell, and didn't keep that symmetry.", "DFT often gives a metal weak moments that the real one lacks, so this one's may not be real.", "This is the lowest state found from 13 collinear starts. The list's distances and energies, per magnetic atom, are from rougher runs with fewer k-points, on the structure to which parallel spins first relaxed. With the two compared states relaxed and with the full k-points, the best other state (spins opposed in half of the pairs at 3.61 Å, none at 5.67 Å and all at 6.32 Å) lies 11.3 meV per magnetic atom higher. The list leaves out further states, from +15.6 up. The atoms that count as magnetic here are 2/5 of the La.", "Parallel spins gain 36 meV per magnetic atom by a distortion that changes the crystal's symmetry, to which an opposed order led, and the comparison allows for that."]}}